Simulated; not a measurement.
{"formula": "La2OS2", "space_group": "P2_1/c", "property": "band gap", "method": {"name": "HSE06, without phonons or spin–orbit coupling, but for the values that name the coupling", "program": "dft", "known_error": "In our tests on 150 semiconductors to which it gave 1 to 4 eV, HSE06 missed the measured gap by 0.3 eV on average, and was up to about 1 eV too narrow in ionic ones."}, "notes": ["HSE06's band edges were sought on its k-mesh, at points where the ground state's bands lie at or near their edges, and where its own levels pointed to a narrower gap. So a place that symmetry doesn't fix is usually taken from those bands, and is only rough.", "Coordinates of k are in the reciprocal axes of the conventional cell."], "caution": "The crystal's structure or ground state is in some doubt; see the notes after the results.", "structure": {"cell": {"a": 8.712, "b": 7.338, "c": 7.202, "beta": 98.09}, "sites": [["La", "4e", 0.083, 0.1306, 0.3098], ["La", "4e", 0.3606, 0.5558, 0.2474], ["O", "4e", 0.117, 0.0876, 0.65], ["S", "4e", 0.1717, 0.6522, 0.554], ["S", "4e", 0.421, 0.2269, 0.4731]], "relaxed_in": "r²SCAN", "starting_structure": "a calculated one from the Materials Project"}, "values": {"band_gap_eV": 3.33, "gap_type": "indirect", "valence_top_at": "Γ", "conduction_bottom_at": "near k = (0.49, 0.39, −0.01)", "least_direct_gap_eV": 3.42, "least_direct_gap_at": "near k = (0.49, 0.3, −0.01)", "band_gap_with_spin_orbit_eV": 3.33}, "ground_state": {"method": "r²SCAN", "program": "dft", "energy_above_hull_meV_per_atom": 0, "band_gap_eV": 2.74, "magnetic_order": "none"}, "notes_on_the_results": {"notes": ["Spin–orbit coupling doesn't change the gap in r²SCAN on this structure, and so is taken not to change HSE06's.", "The remaining notes are on the crystal's structure and ground state.", "Learned potentials relaxed some other structures of this formula and put them higher, and DFT didn't calculate them, so one may still be lower."]}, "run_times": {"this_property": ["HSE06 single point with band energies (20 atoms, 24 k-points, bands at 6 k-points): 41 s on 16 vCPUs (AMD EPYC).", "r²SCAN+SOC single point with band energies (20 atoms, 24 k-points, with a search for the band edges over many further k-points): 29 s on 16 vCPUs (AMD EPYC).", "Together these used 19 vCPU-minutes.", "Of these, the runs added for a study of the band edges with spin–orbit coupling (methods run: r²SCAN+SOC) used 7.7 vCPU-minutes.", "A calculation may also rest on runs that weren't added for it."]}}